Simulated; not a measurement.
{"formula": "BiFeF6", "space_group": "R-3", "property": "orbital make-up of the electronic states", "method": {"name": "r²SCAN+U (U = 2.5 eV on Fe), with Löwdin's projections of the states", "program": "our DFT code", "known_error": "In our tests on eleven compounds of Cr to Ni, VASP's U, which acts on other orbitals than our DFT code's, gave the d states 1 to 9 points more of the valence edge, in one made the lowest empty state another band's, and moved the d states' centre up by up to 0.4 eV and the anion's p down by up to 0.6 in the five where those were compared, while another choice of orbitals often changes a share by 10 to 60% of itself."}, "notes": ["Our DFT code projects the states on free atoms' orbitals, made orthogonal by Löwdin's method, and our own script averages over energy, so counts and shares are approximate.", "A shell's centre is the mean energy of the middle 80% of its filled states, over all its element's atoms, and its marks are the means around their 10% and 90% points. Its count includes its share of the bonds, so a formally empty shell has one too.", "What a shell has below the lowest energy that is counted, as in the 2s bands of N, O and F, is left out, so its count can be short.", "Energies are from the valence-band top, and states are counted down to −12 eV, or −17 for Bi 6s. A shell may have gaps between its marks, so its centre is a mean and needn't be a level. Weight in a distant band can pull a mark far out, and the centre too.", "The U lowers the filled states of the shell that it acts on and raises the empty ones, so these figures depend on its size.", "The shares of the highest filled and the lowest empty state are means over any states that are degenerate with them. Those within 0.3 eV can differ, since a flatter band nearby can outweigh that state.", "The rest of the states lies in shells that aren't named, such as most elements' outer s, or in no orbital, as between the atoms. Most metals' empty p shells aren't projected on, so their neighbours' counts and shares take in part of that weight.", "These states are calculated without spin–orbit coupling, which would split Bi 6p.", "The remaining notes are on the crystal's structure and ground state.", "In our tests on five chlorides and bromides, the gap in r²SCAN with a U was up to 1.5 eV too narrow. We have tested no fluoride, whose gap may be several eV too narrow.", "r²SCAN+U can choose the wrong magnetic order, or give one to a crystal that really has none."], "structure": {"cell": {"a": 5.344, "c": 14.754}, "sites": [["Bi", "3a", 0, 0, 0], ["Fe", "3b", 0, 0, 0.5], ["F", "18f", 0.0324, 0.3788, 0.2435]], "relaxed_in": "r²SCAN+U (U = 2.5 eV on Fe)", "starting_structure": "a calculated one, made by putting other elements into a structure from the Materials Project or the Crystallography Open Database and relaxing it with the learned potential PET-OMat"}, "values": {"filled_shells": {"Bi 6s": {"electrons_per_atom": 1.9, "centre_eV": -7.13, "lower_mark_eV": -9.2, "upper_mark_eV": -0.4}, "Bi 6p": {"electrons_per_atom": 0.9, "centre_eV": -4.2, "lower_mark_eV": -5.7, "upper_mark_eV": -2.6}, "Fe 3d": {"electrons_per_atom": 5.5, "centre_eV": -5.76, "lower_mark_eV": -7.0, "upper_mark_eV": -2.0}, "F 2p": {"electrons_per_atom": 5.7, "centre_eV": -2.9, "lower_mark_eV": -5.1, "upper_mark_eV": -1.6}}, "shares_within_0.3_eV_of_the_valence_band_top_percent": {"F 2p": 67, "Bi 6s": 20, "Fe 3d": 11, "Bi 6p": 1, "the rest": 2}, "shares_within_0.3_eV_of_the_conduction_band_bottom_percent": {"Fe 3d": 92, "F 2p": 7, "Bi 6p": 1}, "shares_of_the_highest_filled_state_percent": {"F 2p": 69, "Bi 6s": 21, "Fe 3d": 9, "the rest": 1}, "shares_of_the_lowest_empty_state_percent": {"Fe 3d": 92, "F 2p": 5, "Bi 6p": 2, "the rest": 1}}, "ground_state": {"method": "r²SCAN+U", "program": "our DFT code", "energy_above_hull_meV_per_atom": 54, "magnetic_order": "antiferromagnetic"}, "run_times": {"this_property": ["Our DFT code, r²SCAN+U single point with density of states (16 atoms, 90 k-points, 924-point k-mesh for the density of states, spin-polarised): 62 s on 16 vCPUs (AMD EPYC)."]}}